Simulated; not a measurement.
{"formula": "AgTeO4", "space_group": "P-1", "property": "altermagnetism and spin splitting", "method": {"name": "r²SCAN", "program": "dft", "known_error": "Its classing of a given order agreed with a second analysis for all 137 antiferromagnets in our tests, so it is as sure as the calculated order and structure."}, "notes": ["The values leave out spin–orbit coupling.", "The remaining notes are on the crystal's structure and ground state.", "r²SCAN can choose the wrong magnetic order, or give one to a crystal that really has none."], "caution": "The crystal's structure or ground state is in some doubt; see the notes after the results.", "structure": {"cell": {"a": 5.005, "b": 5.379, "c": 6.184, "alpha": 94.58, "beta": 107.43, "gamma": 90.34}, "sites": [["Ag", "2i", 0.2034, 0.7443, 0.4882], ["Te", "1a", 0, 0, 0], ["Te", "1e", 0.5, 0.5, 0], ["O", "2i", 0.0179, 0.045, 0.3102], ["O", "2i", 0.2154, 0.7048, 0.0906], ["O", "2i", 0.2832, 0.4485, 0.6929], ["O", "2i", 0.3468, 0.2023, 0.0831]], "relaxed_in": "r²SCAN", "starting_structure": "a calculated one from the Alexandria database"}, "values": {"is_altermagnet": false, "largest_spin_moment_within_a_sphere_μB": 0.26}, "ground_state": {"method": "r²SCAN", "program": "dft", "energy_above_hull_meV_per_atom": 72, "magnetic_order": "antiferromagnetic"}, "notes_on_the_results": {"notes": ["In the calculated order, spins are opposed in all of the Ag–Ag pairs at 3.35 Å and in all at 3.45 Å. The real crystal's pattern can be another.", "It isn't an altermagnet, since an inversion takes one spin's atoms to the other's, which makes the two spins' bands the same at every k-point. None of the orders that were searched is one.", "The remaining notes are on the crystal's structure and ground state.", "The crystal's relaxation began in space group C2/c with 12 atoms in the primitive cell, and didn't keep that symmetry.", "The crystal lies 72 meV per atom above another structure of this formula, one built by analogy with a form of AgNpO₄, in space group P2_1/c.", "In r²SCAN, a gap as narrow as this crystal's is often half the real one, or less."]}}